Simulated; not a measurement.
{"formula": "Cs2YInI6", "space_group": "Fm-3m", "property": "band gap", "method": {"name": "HSE06, without phonons or spin–orbit coupling, but for the values that name the coupling", "program": "dft", "known_error": "In our tests on 31 oxides and halides of Zn, Cd, Ga, In, Ge, Sn or Sb, HSE06's gap was nearly always narrower than the measured one, by 0.55 eV on average."}, "notes": ["The change that spin–orbit coupling makes to the gap is from HSE06 made self-consistent with it."], "values": {"band_gap_eV": 2.94, "gap_type": "direct", "valence_top_at": "L", "conduction_bottom_at": "L", "least_direct_gap_eV": 2.94, "band_gap_with_spin_orbit_eV": 2.86, "least_direct_gap_with_spin_orbit_eV": 2.86}, "structure": {"cell": {"a": 12.492}, "sites": [["Cs", "8c", 0.25, 0.25, 0.25], ["Y", "4a", 0, 0, 0], ["In", "4b", 0.5, 0.5, 0.5], ["I", "24e", 0.24, 0, 0]], "relaxed_in": "r²SCAN+rVV10", "starting_structure": "a calculated one from the Materials Project"}, "ground_state": {"method": "r²SCAN+rVV10", "program": "dft", "energy_above_hull_meV_per_atom": 54, "band_gap_eV": 2.49, "band_gap_with_spin_orbit_eV": 2.42, "magnetic_order": "none"}, "run_times": {"this_property": ["HSE06 single point with band energies (10 atoms, 3×3×3 k-mesh, bands at 3 k-points): 22 s on 16 vCPUs (Intel Xeon).", "HSE06 single point (10 atoms, 2×2×2 k-mesh): 7 s on 16 vCPUs (Intel Xeon).", "HSE06+SOC single point (10 atoms, 2×2×2 k-mesh): 47 s on 16 vCPUs (Intel Xeon).", "Together these used 20 vCPU-minutes."]}}